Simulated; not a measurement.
{"formula": "Nb3Ru3Ir2", "space_group": "Pmmm", "property": "orbital make-up of the electronic states", "method": {"name": "r²SCAN, with Löwdin's projections of the states", "program": "our DFT code", "known_error": "In our tests on 61 crystals, our DFT code and VASP agreed within 0.05 eV on a centre and 1 point on a share nine times in ten, but another choice of orbitals often changes a share by 10 to 60% of itself, and typically moves a centre by 0.1 eV, or by 0.3 for an early metal's d and 0.7 for a metal's p."}, "notes": ["Our DFT code projects the states on free atoms' orbitals, made orthogonal by Löwdin's method, and our own script averages over energy, so counts and shares are approximate.", "A shell's centre is the mean energy of the middle 80% of its filled states, over all its element's atoms, and its marks are the means around their 10% and 90% points. Its count includes its share of the bonds, so a formally empty shell has one too.", "Energies are from the Fermi level, and states are counted down to −12 eV, or −17 for Nb 4d. A shell may have gaps between its marks, so its centre is a mean and needn't be a level. Weight in a distant band can pull a mark far out, and the centre too.", "Densities of states are of both spins, and are converged to about 5%, except beside narrow peaks and in dips. Those at the Fermi level are averaged over about 0.1 eV, so beside a steep edge they take in its tail.", "The rest of the states lies in shells that aren't named, such as most elements' outer s, or in no orbital, as between the atoms. Most metals' empty p shells aren't projected on, so their neighbours' counts and shares take in part of that weight.", "These states are calculated without spin–orbit coupling, which would split Ir 5d."], "values": {"filled_shells": {"Nb 4d": {"electrons_per_atom": 4.1, "centre_eV": -3.04, "lower_mark_eV": -5.4, "upper_mark_eV": -0.7}, "Ru 4d": {"electrons_per_atom": 7.2, "centre_eV": -2.78, "lower_mark_eV": -5.2, "upper_mark_eV": -0.8}, "Ir 5d": {"electrons_per_atom": 7.8, "centre_eV": -3.32, "lower_mark_eV": -5.2, "upper_mark_eV": -1.1}}, "states_at_the_fermi_level_per_eV_per_atom": 0.61, "mean_states_per_eV_per_atom_in_ranges_from_the_fermi_level": {"−1.5 to 0 eV": 0.94, "−0.3 to 0 eV": 0.69, "0 to 0.3 eV": 0.7, "0 to 1.5 eV": 0.67}, "shares_at_the_fermi_level_percent": {"Ru 4d": 38, "Nb 4d": 31, "Ir 5d": 18, "the rest": 13}, "states_at_the_fermi_level_per_eV_per_atom_of_its_element": {"Nb 4d": 0.51, "Ru 4d": 0.61, "Ir 5d": 0.44}}, "structure": {"cell": {"a": 3.786, "b": 3.948, "c": 8.191}, "sites": [["Nb", "1a", 0, 0, 0], ["Nb", "2r", 0, 0.5, 0.2767], ["Ru", "1c", 0, 0, 0.5], ["Ru", "1f", 0.5, 0.5, 0], ["Ru", "1h", 0.5, 0.5, 0.5], ["Ir", "2s", 0.5, 0, 0.2558]], "relaxed_in": "r²SCAN", "starting_structure": "a calculated one from the Alexandria database"}, "ground_state": {"method": "r²SCAN", "program": "our DFT code", "energy_above_hull_meV_per_atom": 41, "magnetic_order": "none"}, "notes_on_the_results": {"notes": ["Within 1.5 eV of the Fermi level the density of states, per eV and atom and averaged over about 0.1 eV, is highest (1.28) at the lower end of that range. Within 1.5 eV of the Fermi level it is lowest (0.54) at +0.90 eV."]}, "run_times": {"this_property": ["Our DFT code, r²SCAN single point with density of states (8 atoms, 405 k-points, 2,312-point k-mesh for the density of states): 21 s on 16 vCPUs (AMD EPYC)."]}}